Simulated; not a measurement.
{"formula": "YCu3P2", "space_group": "C2/m", "property": "relaxed structure and formation energy", "method": {"name": "r²SCAN", "program": "dft", "known_error": "On compounds other than oxides and halides in our tests, it missed measured formation enthalpies by 0.06 eV per atom and volumes by 1.6% on average. Its competing phases and elements may have used any of our builds. Put on one zero, their energies agreed within 0.13 meV per atom in nine of ten, but about one magnetic run in fifty ended in another state."}, "notes": ["A learned potential took the relaxation's first steps, and DFT finished it. No distortion of lower symmetry was looked for, except any that an order of spins or orbitals brings, so the crystal may be unstable against one.", "The hull is built from a list of measured and predicted phases of these elements, in the same method. Most of those were relaxed by a learned potential and then loosely by DFT, which in a few left the potential's cell as it was.", "In our tests the cohesive energies of 22 transition metals missed by 0.4 eV per atom on average, and a compound carries its elements' errors in proportion.", "The states at the Fermi level are averaged over about 0.1 eV.", "A label such as Cu1 counts that element's sites, in the structure's order.", "The formation energy is relative to hcp Y (ferromagnetic in r²SCAN, unlike the real metal; the moments lower that metal by about 40 meV per Y atom), fcc Cu and black P (measured enthalpies usually start from red P or else from white P, which lies higher).", "Our list of phases has no other structure of this formula, so none was compared."], "values": {"formation_energy_eV_per_atom": -0.643, "energy_above_hull_meV_per_atom": 59, "cohesive_energy_eV_per_atom": 4.41, "band_gap_eV": 0.0, "states_at_fermi_level_per_eV_per_atom": 0.12, "unenhanced_sommerfeld_coefficient_mJ_per_K2_per_mol_of_atoms": 0.29, "density_g_per_cm3": 6.05, "volume_Å3_per_atom": 15.61, "magnetic_order": "none", "dimensions_of_bonding": 3, "is_polar": false, "nearest_neighbours_Å": {"Cu–P": 2.24, "Y–P": 2.81}, "neighbours": {"Y": "5 P (2 at 2.81 and 3 at 2.85 Å) and 7 Cu (1 at 3.10, 5 at 3.26 and 1 at 3.35 Å) [2 more P at 3.61 Å]", "Cu1": "3 P (2 at 2.26 and 1 at 2.31 Å), 4 Cu (2 at 2.53 and 2 at 2.61 Å) and 2 Y at 3.10 and 3.26 Å [3 more Cu at 3.05 to 3.25 Å]", "Cu2": "2 P at 2.24 and 2.36 Å, 5 Cu (2 at 2.53, 2 at 2.55 and 1 at 2.56 Å) and 2 Y at 3.26 Å [2 more P at 2.94 Å]", "Cu3": "4 P (1 at 2.32, 2 at 2.40 and 1 at 2.67 Å), 4 Cu (1 at 2.56, 2 at 2.61 and 1 at 2.72 Å) and 3 Y (2 at 3.26 and 1 at 3.35 Å) [CuP₄ tetrahedron, uneven bonds, angles 102 to 114°; 2 more Cu at 3.25 Å]", "P1": "4 Cu (1 at 2.24, 1 at 2.31 and 2 at 2.40 Å) and 3 Y at 2.85 Å", "P2": "5 Cu (4 at 2.26 to 2.36 and 1 at 2.67 Å) and 2 Y at 2.81 Å"}, "shortest_distances_of_other_pairs_Å": {"Y–Y": 3.94}, "lowest_mixture_of_other_formulas": [{"formula": "YCu4P2", "space_group": "P4_2/mnm", "share_of_atoms": 0.583, "formation_energy_eV_per_atom": -0.605, "structure_is_from": "Alexandria"}, {"formula": "YCu2P2", "space_group": "P-3m1", "share_of_atoms": 0.417, "formation_energy_eV_per_atom": -0.837, "structure_is_from": "Alexandria"}], "energy_above_that_mixture_meV_per_atom": 59}, "structure": {"cell": {"a": 14.921, "b": 3.936, "c": 7.393, "beta": 120.34}, "sites": [["Y", "4i", 0.1397, 0, 0.0234], ["Cu", "4i", 0.0756, 0, 0.3842], ["Cu", "4i", 0.3113, 0, 0.5856], ["Cu", "4i", 0.3964, 0, 0.3599], ["P", "4i", 0.2095, 0, 0.7284], ["P", "4i", 0.4941, 0, 0.7774]], "relaxed_in": "r²SCAN", "before_relaxation": {"source": "a calculated one from the Alexandria database", "space_group": "C2/m", "cell": {"a": 14.593, "b": 3.876, "c": 7.225, "beta": 117.16}, "sites": [["Y", "4i", 0.1451, 0, 0.0529], ["Cu", "4i", 0.0526, 0, 0.3906], ["Cu", "4i", 0.3138, 0, 0.5695], ["Cu", "4i", 0.4002, 0, 0.3292], ["P", "4i", 0.2021, 0, 0.7142], ["P", "4i", 0.487, 0, 0.8165]]}}, "notes_on_the_results": {"notes": ["Through its 5 P, Y shares edges with 4 Y and 4 Cu, and corners with 14 Cu. Through its 3 P, Cu1 shares edges with 1 Y and 2 Cu, and corners with 5 Y and 7 Cu (Cu–P–Cu 66 to 121°). Through its 2 P, Cu2 shares corners with 5 Y and 7 Cu (Cu–P–Cu 61 to 126°). Through its 4 P, Cu3 shares edges with 3 Y and 3 Cu, and corners with 4 Y and 8 Cu (Cu–P–Cu 61 to 126°).", "No lower state came from starting with parallel spins.", "Its electrons could fill whole bands, but these overlap the next by at least 0.99 eV."]}, "run_times": {"relaxation_and_ground_state": ["The learned potential PET-MAD, first guess at the structure, which DFT may not use (12 atoms): 11 s on 4 vCPUs (Intel Xeon).", "r²SCAN single point, 2 runs (12 atoms): 17 s (200 k-points, light settings) and 19 s (48 k-points, spin-polarised) on 4 vCPUs (Intel Xeon).", "r²SCAN single point, 3 runs (12 atoms): from 7 s (200 k-points, spin-polarised, light settings) to 21 s (512 k-points) on 16 vCPUs, summing to 36 s.", "r²SCAN relaxation (12 atoms, 240 k-points, 10 steps): 24 s on 16 vCPUs (Intel Xeon).", "r²SCAN single point with band energies (12 atoms, 240 k-points, bands at 314 k-points): 18 s on 16 vCPUs (Intel Xeon).", "Together these used 24 vCPU-minutes."]}}